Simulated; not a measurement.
{"formula": "Y2PdAl3", "space_group": "P6_3/mmc", "property": "relaxed structure and formation energy", "method": {"name": "r²SCAN", "program": "dft", "known_error": "On alloys and other crystals with few anions or none in our tests, it missed measured formation enthalpies by 0.05 eV per atom and volumes by 1.5% on average. Its competing phases and elements may have used any of our builds. Put on one zero, their energies agreed within 0.13 meV per atom in nine of ten, but about one magnetic run in fifty ended in another state."}, "notes": ["A learned potential took the relaxation's first steps, and DFT finished it. No distortion of lower symmetry was looked for, except any that an order of spins or orbitals brings, so the crystal may be unstable against one.", "The hull is built from a list of measured and predicted phases of these elements, in the same method. Most of those were relaxed by a learned potential and then loosely by DFT, which in a few left the potential's cell as it was.", "In our tests the cohesive energies of 22 transition metals missed by 0.4 eV per atom on average, and a compound carries its elements' errors in proportion.", "The states at the Fermi level are averaged over about 0.1 eV.", "The formation energy is relative to hcp Y (ferromagnetic in r²SCAN, unlike the real metal; the moments lower that metal by about 40 meV per Y atom), fcc Pd (ferromagnetic in r²SCAN, unlike the real metal; the moments lower that metal by about 10 meV per Pd atom) and fcc Al.", "Our list of phases has no other structure of this formula, so none was compared."], "structure": {"cell": {"a": 5.554, "c": 8.775}, "sites": [["Y", "4f", "1/3", "2/3", 0.066], ["Pd", "2a", 0, 0, 0], ["Al", "6h", 0.8337, 0.6674, 0.25]], "relaxed_in": "r²SCAN", "before_relaxation": {"source": "a calculated one from the Alexandria database", "space_group": "P6_3/mmc", "cell": {"a": 5.579, "c": 8.803}, "sites": [["Y", "4f", "1/3", "2/3", 0.0656], ["Pd", "2a", 0, 0, 0], ["Al", "6h", 0.8332, 0.6664, 0.25]]}}, "values": {"formation_energy_eV_per_atom": -0.732, "energy_above_hull_meV_per_atom": 28, "cohesive_energy_eV_per_atom": 4.59, "band_gap_eV": 0.0, "states_at_fermi_level_per_eV_per_atom": 0.63, "unenhanced_sommerfeld_coefficient_mJ_per_K2_per_mol_of_atoms": 1.48, "density_g_per_cm3": 5.17, "volume_Å3_per_atom": 19.53, "magnetic_order": "none", "dimensions_of_bonding": 3, "is_polar": false, "nearest_neighbours_Å": {"Pd–Al": 2.72, "Y–Al": 3.21}, "neighbours": {"Y": "9 Al at 3.21 Å, 4 Y (1 at 3.23 and 3 at 3.41 Å) and 3 Pd at 3.26 Å", "Pd": "6 Al at 2.72 Å and 6 Y at 3.26 Å [icosahedron]", "Al": "2 Pd at 2.72 Å, 4 Al (2 at 2.77 and 2 at 2.78 Å) and 6 Y at 3.21 Å [icosahedron]"}, "lowest_mixture_of_other_formulas": [{"formula": "Y3PdAl5", "space_group": "P-62m", "share_of_atoms": 0.75, "formation_energy_eV_per_atom": -0.708, "structure_is_from": "Alexandria"}, {"formula": "YPdAl", "space_group": "Pnma", "share_of_atoms": 0.25, "formation_energy_eV_per_atom": -0.916, "structure_is_from": "the Materials Project"}], "energy_above_that_mixture_meV_per_atom": 28}, "notes_on_the_results": {"notes": ["The relaxed crystal is itself among the listed phases, one from Alexandria.", "No lower state came from starting with parallel or opposed spins."]}, "run_times": {"relaxation_and_ground_state": ["The learned potential PET-MAD, first guess at the structure, which DFT may not use (12 atoms): 15 s on 4 vCPUs (AMD EPYC).", "r²SCAN single point, 10 runs (12 atoms): from 7 s (196 k-points, light settings) to 17 s (196 k-points, spin-polarised, light settings) on 4 vCPUs (AMD EPYC), summing to 2.1 min.", "r²SCAN single point, 2 runs (24 atoms, 96 k-points, spin-polarised, light settings): 19 to 25 s each on 16 vCPUs (AMD EPYC).", "r²SCAN relaxation, 2 runs (12 atoms): 6 s (245 k-points, 5 steps) and 9 s (486 k-points, 4 steps) on 16 vCPUs (AMD EPYC).", "r²SCAN single point with band energies (12 atoms, 245 k-points, bands at 95 k-points): 8 s on 16 vCPUs (AMD EPYC).", "Together these used 27 vCPU-minutes."]}}